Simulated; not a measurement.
{"formula": "C9H4Cl3IO", "space_group": "P-1", "property": "effective masses", "method": {"name": "r²SCAN+rVV10 without spin–orbit coupling or phonons, as the bare bands' conductivity masses, averaged over each edge's carriers at 300 K", "program": "The DFT code and BoltzTraP2 26.3.1"}, "notes": ["A carrier's mass is the harmonic mean over directions.", "The distance to the next band is the least at one k-point, among the states within 0.1 eV of the edge.", "Coordinates of k are in the reciprocal axes of the conventional cell.", "The remaining notes are on the crystal's structure and ground state.", "In a crystal of molecules, the gap in r²SCAN+rVV10 was typically 35 to 45% narrower than by G₀W₀ in our tests."], "values": {"electron_mass_mₑ": 3.3, "electron_masses_by_direction_mₑ": {"at 8° from [111]": 1.7, "at 5° from a": 3.6, "at 15° from [01−1]": 24}, "electron_density_of_states_mass_mₑ": 3.6, "effective_density_of_conduction_states_at_300_K_per_cm3": 1.7e+20, "conduction_bottom_at": "zone-boundary point k = (0.5, 0, 0)", "distance_to_the_next_conduction_band_eV": 0.05, "hole_mass_mₑ": 3.5, "hole_masses_by_direction_mₑ": {"at 2° from a": 1.5, "at 9° from the normal to the ab plane": 7.1, "at 9° from b": 19}, "hole_density_of_states_mass_mₑ": 3.3, "effective_density_of_valence_states_at_300_K_per_cm3": 1.5e+20, "valence_top_at": "zone-boundary point k = (0.5, 0, −0.5)", "distance_to_the_next_valence_band_eV": 0.04}, "structure": {"cell": {"a": 4.153, "b": 10.293, "c": 13.052, "alpha": 107.63, "beta": 94.73, "gamma": 88.5}, "sites": [["C", "2i", 0.0041, 0.4173, 0.2301], ["C", "2i", 0.0432, 0.8131, 0.7627], ["C", "2i", 0.1005, 0.674, 0.72], ["C", "2i", 0.1099, 0.1392, 0.1422], ["C", "2i", 0.163, 0.3707, 0.136], ["C", "2i", 0.1999, 0.5952, 0.1198], ["C", "2i", 0.2082, 0.2299, 0.0917], ["C", "2i", 0.3787, 0.6674, 0.2203], ["C", "2i", 0.4742, 0.2739, 0.695], ["H", "2i", 0.0606, 0.3919, 0.8731], ["H", "2i", 0.0373, 0.4752, 0.7331], ["H", "2i", 0.1486, 0.031, 0.1071], ["H", "2i", 0.2633, 0.6331, 0.0546], ["O", "2i", 0.2774, 0.4519, 0.0829], ["I", "2i", 0.2424, 0.1877, 0.5526], ["Cl", "2i", 0.1603, 0.929, 0.7009], ["Cl", "2i", 0.2954, 0.6107, 0.6037], ["Cl", "2i", 0.3752, 0.1683, 0.969]], "relaxed_in": "r²SCAN+rVV10", "starting_structure": "a measured one from the Crystallography Open Database"}, "ground_state": {"method": "r²SCAN+rVV10", "program": "dft", "energy_above_hull_meV_per_atom": 406, "magnetic_order": "none"}, "notes_on_the_results": {"notes": ["The remaining notes are on the crystal's structure and ground state.", "Its volume ends 7% smaller than in the measured structure from which it began. The calculation leaves out thermal and zero-point expansion."], "on_the_method": {"known_error": "We have no test on crystals of molecules or on bands as narrow as its electrons' and holes', whose masses depend strongly on the functional, and whose real carriers often hop as small polarons."}}, "run_times": {"this_property": ["r²SCAN+rVV10 single point with band energies, 5 runs (36 atoms, 20 k-points): from 14 s (bands at 55 k-points) to 54 s (bands at 320 k-points) on 16 vCPUs (Intel Xeon), summing to 3.3 min.", "BoltzTraP2, band interpolation and Boltzmann transport (36 atoms, 6 bands, 563 irreducible k-points): 5 s on 4 vCPUs (AMD EPYC).", "Together these used 54 vCPU-minutes."]}}